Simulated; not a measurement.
{"formula": "CaCoP2O7", "space_group": "P2_1/c", "property": "relaxed structure and formation energy", "method": {"name": "r²SCAN+U (U = 2.3 eV on Co)", "program": "dft", "known_error": "On oxides and halides with a U in our tests, it missed measured formation enthalpies by 0.03 eV per atom and volumes by 1% on average. Its competing phases and elements may have used any of our builds. Put on one zero, their energies agreed within 0.13 meV per atom in nine of ten, but about one magnetic run in fifty ended in another state."}, "notes": ["A learned potential took the relaxation's first steps, and DFT finished it. No distortion of lower symmetry was looked for, except any that an order of spins or orbitals brings, so the crystal may be unstable against one.", "The hull is built from a list of measured and predicted phases of these elements, in the same method. Most of those were relaxed by a learned potential and then loosely by DFT, which in a few left the potential's cell as it was.", "The energies of the metals with a U, and of O₂, F₂ and Cl₂, each have a shift that is fitted to measured formation enthalpies.", "A label such as P1 counts that element's sites, in the structure's order.", "The formation energy is relative to fcc Ca, Co's fitted energy, black P (measured enthalpies usually start from red P or else from white P, which lies higher) and O₂'s fitted energy.", "In our tests on oxides, the gap in r²SCAN with a U missed measured ones by 0.5 eV on average, and was about as often too wide as too narrow.", "r²SCAN+U can choose the wrong magnetic order, or give one to a crystal that really has none."], "caution": "Some of these results are doubtful; see the notes after them.", "structure": {"cell": {"a": 5.192, "b": 8.115, "c": 13.513, "beta": 111.69}, "sites": [["Ca", "4e", 0.0147, 0.184, 0.227], ["Co", "4e", 0.2829, 0.6424, 0.6019], ["P", "4e", 0.33, 0.2093, 0.0227], ["P", "4e", 0.4261, 0.0239, 0.6706], ["O", "4e", 0.1136, 0.1952, 0.9108], ["O", "4e", 0.198, 0.041, 0.7146], ["O", "4e", 0.2462, 0.1083, 0.1021], ["O", "4e", 0.3108, 0.6171, 0.7643], ["O", "4e", 0.3143, 0.1007, 0.5529], ["O", "4e", 0.3724, 0.6711, 0.4659], ["O", "4e", 0.5027, 0.6528, 0.1577]], "relaxed_in": "r²SCAN+U (U = 2.3 eV on Co)", "before_relaxation": {"source": "a guess, made by putting other elements into another crystal's structure, and relaxing or resizing it with learned potentials", "space_group": "P2_1/c", "cell": {"a": 5.241, "b": 8.228, "c": 13.596, "beta": 111.66}, "sites": [["Ca", "4e", 0.0168, 0.186, 0.2295], ["Co", "4e", 0.2851, 0.6442, 0.6019], ["P", "4e", 0.326, 0.2074, 0.0231], ["P", "4e", 0.4258, 0.0254, 0.6719], ["O", "4e", 0.1064, 0.2, 0.9118], ["O", "4e", 0.1989, 0.0423, 0.7156], ["O", "4e", 0.2455, 0.1032, 0.1004], ["O", "4e", 0.3127, 0.6161, 0.7625], ["O", "4e", 0.3154, 0.1067, 0.5564], ["O", "4e", 0.3821, 0.6715, 0.4694], ["O", "4e", 0.4961, 0.6489, 0.1566]]}}, "values": {"formation_energy_eV_per_atom": -2.624, "energy_above_hull_meV_per_atom": 0, "band_gap_eV": 3.87, "gap_is_direct": true, "least_direct_gap_eV": 3.87, "density_g_per_cm3": 3.43, "volume_Å3_per_atom": 12.02, "magnetic_order": "antiferromagnetic", "kind_of_order_is_decided_in_this_method": false, "net_moment_μB_per_formula_unit": 0.0, "dimensions_of_bonding": 3, "is_polar": false, "nearest_neighbours_Å": {"P–O": 1.51, "Co–O": 2.0, "Ca–O": 2.37}, "neighbours": {"Ca": "8 O at 2.37 to 2.83 Å", "Co": "5 O at 2.00 to 2.15 Å [distorted CoO₅ square pyramid]", "P1 and P2": "4 O at 1.51 to 1.60 Å", "O1, O3, O6 and O7": "1 P at 1.52 to 1.54 Å, 1 Co at 2.00 to 2.07 Å (P–O–Co 117 to 134°) and 1 Ca at 2.43 to 2.64 Å", "O2": "1 P at 1.51 Å and 2 Ca at 2.41 and 2.46 Å", "O4": "1 P at 1.52 Å, 1 Co at 2.15 Å and 2 Ca at 2.37 and 2.83 Å", "O5": "2 P at 1.60 Å (126° apart)"}, "shortest_distances_of_other_pairs_Å": {"Ca–Co": 3.52, "Co–Co": 3.95}, "lowest_mixture_of_other_formulas": [{"formula": "CaCo3(P2O7)2", "space_group": "P2_1/c", "share_of_atoms": 0.667, "formation_energy_eV_per_atom": -2.379, "structure_is_from": "the Materials Project"}, {"formula": "Ca2P2O7", "space_group": "P4_1", "share_of_atoms": 0.333, "formation_energy_eV_per_atom": -3.098}], "energy_above_that_mixture_meV_per_atom": -5}, "measured": ["Measured on CaCoP2O7 (P-1): volume 11.65 Å³/atom (diffraction)."], "notes_on_the_results": {"notes": ["The lowest orders that were compared lie within 1 meV per magnetic atom of each other, so in this method the crystal would order only below about 10 K, if at all, unless other pairs of spins couple more strongly.", "Through its 8 O, Ca shares edges with 2 Ca, 2 Co and 1 P, and corners with 2 Co and 6 P. Through its 5 O, Co shares edges with 2 Ca, and corners with 2 Ca and 5 P. Through its 4 O, P1 shares corners with 3 Ca, 3 Co and 1 P (P–O–P 126°). Through its 4 O, P2 shares an edge with 1 Ca, and corners with 3 Ca, 2 Co and 1 P (P–O–P 126°).", "Another structure of this formula, one from the Materials Project in space group P-1, lies 5 meV per atom above the crystal, which counts as a tie, and its volume is about 5% smaller.", "The relaxed crystal is itself among the listed phases, one built by analogy with a form of CaCuP₂O₇.", "The magnetic order is undecided, since the lowest states are too close to rank with confidence.", "Occupations of the d shells' natural orbitals, out of 1 for each spin, with U = 2.3 eV on Co: Co, majority 1.00 × 4, 0.99 and minority 1.00, 0.99, 0.12, 0.08, 0.04.", "The electrons with a U may settle in several states, and this is the lowest that a search found in this cell.", "The band gap is direct, at the zone-boundary point k = (0, 0.5, 0). Here k is in the reciprocal axes of the conventional cell."]}, "run_times": {"relaxation_and_ground_state": ["The learned potential PET-OMat, first guess at the structure, which DFT may not use (44 atoms): 13 s on 4 vCPUs (AMD EPYC).", "r²SCAN+U single point, 25 runs (spin-polarised): from 10 s (44 atoms, 12 k-points, light settings) to 2.3 min (44 atoms, 72 k-points) on 16 vCPUs, summing to 10 min.", "r²SCAN+U single point (44 atoms, 12 k-points, light settings): 15 s on 4 vCPUs (Intel Xeon).", "r²SCAN+U search for the lowest filling of the orbitals, 2 runs (44 atoms, 6 k-points, spin-polarised, light settings): 84 s to 9.4 min each on 4 vCPUs.", "r²SCAN+U relaxation (44 atoms, 24 k-points, spin-polarised, 7 steps): 46 s on 16 vCPUs (Intel Xeon).", "r²SCAN+U single point with band energies, 2 runs (44 atoms, 72 k-points, spin-polarised): 2.1 min (bands at 31 k-points) and 2.3 min (bands at 52 k-points) on 16 vCPUs.", "Together these used 4.9 vCPU-hours."]}}